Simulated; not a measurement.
{"formula": "Sc2Mn3Si", "space_group": "C2", "property": "relaxed structure and formation energy", "method": {"name": "r²SCAN", "program": "dft", "known_error": "On magnetic metals in our tests, it missed measured formation enthalpies by 0.08 eV per atom and volumes by 2% on average. Its competing phases and elements may have used any of our builds. Put on one zero, their energies agreed within 0.13 meV per atom in nine of ten, but about one magnetic run in fifty ended in another state."}, "notes": ["A learned potential took the relaxation's first steps, and DFT finished it. No distortion of lower symmetry was looked for, except any that an order of spins or orbitals brings, so the crystal may be unstable against one.", "The hull is built from a list of measured and predicted phases of these elements, in the same method. Most of those were relaxed by a learned potential and then loosely by DFT, which in a few left the potential's cell as it was.", "In our tests the cohesive energies of 22 transition metals missed by 0.4 eV per atom on average, and a compound carries its elements' errors in proportion.", "The states at the Fermi level are averaged over about 0.1 eV.", "A label such as Mn1 counts that element's sites, in the structure's order.", "The formation energy is relative to hcp Sc (ferromagnetic in r²SCAN, unlike the real metal; the moments lower that metal by about 40 meV per Sc atom), antiferromagnetic δ-Mn (lower in r²SCAN than its usual form) and diamond Si.", "r²SCAN can give a metal moments that are too large, or that the real one lacks, and can choose the wrong order.", "r²SCAN's large moments on Mn made several metals' volumes over 5% too large in our tests."], "caution": "Some of these results are doubtful; see the notes after them.", "values": {"formation_energy_eV_per_atom": -0.362, "energy_above_hull_meV_per_atom": 47, "cohesive_energy_eV_per_atom": 4.1, "band_gap_eV": 0.0, "states_at_fermi_level_per_eV_per_atom": 0.77, "unenhanced_sommerfeld_coefficient_mJ_per_K2_per_mol_of_atoms": 1.82, "density_g_per_cm3": 4.76, "volume_Å3_per_atom": 16.44, "magnetic_order": "antiferromagnetic", "kind_of_order_is_decided_in_this_method": true, "net_moment_μB_per_formula_unit": 0.0, "dimensions_of_bonding": 3, "is_polar": true, "nearest_neighbours_Å": {"Mn–Mn": 2.55, "Mn–Si": 2.56, "Sc–Si": 2.92}, "neighbours": {"Sc": "3 Si (1 at 2.92, 1 at 3.06 and 1 at 3.22 Å), 9 Mn at 2.98 to 3.09 Å and 4 Sc (1 at 3.10, 2 at 3.18 and 1 at 3.25 Å)", "Mn1": "4 Mn (2 at 2.55 and 2 at 2.69 Å), 2 Si at 2.58 Å and 6 Sc (2 at 3.02 and 4 at 3.03 Å) [icosahedron]", "Mn2": "4 Mn (1 at 2.55, 2 at 2.60 and 1 at 2.69 Å), 2 Si at 2.56 and 2.59 Å and 6 Sc at 2.98 to 3.09 Å [icosahedron]", "Si": "6 Mn (2 at 2.56, 2 at 2.58 and 2 at 2.59 Å) and 6 Sc (2 at 2.92, 2 at 3.06 and 2 at 3.22 Å) [icosahedron]"}, "lowest_mixture_of_other_formulas": [{"formula": "ScMn2", "space_group": "Fd-3m", "share_of_atoms": 0.5, "formation_energy_eV_per_atom": -0.138, "structure_is_by_analogy": true}, {"formula": "ScMnSi", "space_group": "Pnma", "share_of_atoms": 0.5, "formation_energy_eV_per_atom": -0.679, "structure_is_by_analogy": true}], "energy_above_that_mixture_meV_per_atom": 47}, "structure": {"cell": {"a": 8.892, "b": 5.205, "c": 5.138, "beta": 123.96}, "sites": [["Sc", "4c", 0.1264, 0, 0.881], ["Mn", "2a", 0, 0.4995, 0], ["Mn", "4c", 0.2466, 0.2713, 0.4968], ["Si", "2b", 0, 0.5335, 0.5]], "relaxed_in": "r²SCAN", "before_relaxation": {"source": "a calculated one from the Alexandria database", "space_group": "R-3m", "cell": {"a": 4.885, "c": 12.274}, "sites": [["Sc", "6c", 0, 0, 0.3782], ["Mn", "9d", 0.5, 0, 0.5], ["Si", "3a", 0, 0, 0]]}}, "notes_on_the_results": {"notes": ["The crystal's relaxation began in space group R-3m with 6 atoms in the primitive cell, and didn't keep that symmetry.", "Another structure of this formula, one from the Materials Project in space group P6_3/mmc, lies 8 meV per atom below the crystal. That structure has a formation energy of −0.370 eV per atom and 16.1 Å³ per atom, and is listed with 12 atoms in its primitive cell. On its own mesh of k-points, that structure's gap is zero in r²SCAN.", "A non-collinear magnetic order, of which none was calculated, is likely to be lower.", "Against the structure on which the magnetic orders were first compared, the lowest one's relaxation strains the crystal by up to 2.3% and shifts atoms by up to 0.11 Å."]}, "run_times": {"relaxation_and_ground_state": ["The learned potential PET-OMat, first guess at the structure, which DFT may not use (6 atoms): 9 s on 4 vCPUs (AMD EPYC).", "r²SCAN single point, 2 runs (6 atoms, spin-polarised): 16 s (5×5×5 k-mesh) and 23 s (8×8×8 k-mesh, light settings) on 4 vCPUs (AMD EPYC).", "r²SCAN relaxation, 4 runs (spin-polarised): from 12 s (6 atoms, 432 k-points, 4 steps) to 33 s (12 atoms, 192 k-points, 7 steps) on 16 vCPUs, summing to 76 s.", "r²SCAN single point, 3 runs (spin-polarised): from 10 s (6 atoms, 8×8×8 k-mesh, light settings) to 20 s (6 atoms, 1,024 k-points) on 4 vCPUs (AMD EPYC), summing to 48 s.", "r²SCAN single point, 9 runs (spin-polarised): from 10 s (6 atoms, 8×8×8 k-mesh, light settings) to 29 s (12 atoms, 512 k-points) on 16 vCPUs (AMD EPYC), summing to 2.4 min.", "r²SCAN single point with band energies (12 atoms, 512 k-points, bands at 315 k-points, spin-polarised): 3.4 min on 16 vCPUs (AMD EPYC).", "Together these used 2.0 vCPU-hours."]}}